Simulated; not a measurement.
{"formula": "Ba2Au2In", "space_group": "Cmmm", "property": "plasma frequency and Fermi velocity", "method": {"name": "r²SCAN", "program": "The DFT code and BoltzTraP2 26.3.1", "known_error": "In our tests on 28 metals, its plasma frequencies missed the measured ones by 13% in the median and were mostly too high, most of all in the magnets Fe and FeSn, at 1.7 and 2.6 times the measured."}, "notes": ["BoltzTraP2 interpolated the bands from 555 irreducible k-points. The sums over the Fermi surface are at 300 K, without spin–orbit coupling. The plasma frequency is Drude's, unscreened. All electrons are taken to have one mean free path λ, which isn't calculated. Correlations that make electrons heavier are left out."], "values": {"plasma_frequency_eV": 3.99, "rms_fermi_velocity_1e5_m_per_s": 5.53, "resistivity_times_mean_free_path_1e-16_ohm_m2": 18.4, "lowest_plasma_frequency_eV": 3.69, "highest_plasma_frequency_eV": 4.39, "resistivity_times_mean_free_path_along_best_axis_1e-16_ohm_m2": 15.3, "resistivity_times_mean_free_path_along_worst_axis_1e-16_ohm_m2": 20.9}, "structure": {"cell": {"a": 4.666, "b": 15.745, "c": 4.322}, "sites": [["Ba", "4i", 0, 0.1295, 0], ["Au", "4j", 0, 0.3067, 0.5], ["In", "2c", 0.5, 0, 0.5]], "relaxed_in": "r²SCAN", "starting_structure": "a calculated one from the Alexandria database"}, "ground_state": {"method": "r²SCAN", "program": "dft", "energy_above_hull_meV_per_atom": 30, "magnetic_order": "none"}, "notes_on_the_results": {"notes": ["The plasma frequency is 4.39 eV along a, 3.84 along c and 3.69 along b, with a root mean square of 3.99. On their own k-mesh, these sums have 0.63 states per eV and atom at the Fermi level.", "The resistivity times λ is 15.3 × 10⁻¹⁶ Ω m² along a, 20.1 along b and 20.9 along c, with a harmonic mean of 18.4."]}, "run_times": {"this_property": ["r²SCAN single point with band energies, 2 runs (5 atoms, 280 k-points): 16 s (bands at 88 k-points) and 19 s (bands at 240 k-points) on 4 vCPUs (Intel Xeon).", "r²SCAN single point with band energies, 3 runs (5 atoms, 280 k-points): from 8 s (bands at 555 k-points) to 9 s (bands at 320 k-points) on 16 vCPUs (AMD EPYC), summing to 26 s.", "BoltzTraP2, band interpolation and Boltzmann transport, 3 runs (5 atoms, 4 bands): from 6 s (88 irreducible k-points) to 7 s (555 irreducible k-points) on 4 vCPUs (AMD EPYC), summing to 20 s.", "Together these used 11 vCPU-minutes."]}}